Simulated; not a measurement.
{"formula": "Sr10Mg4FeMo5O30", "space_group": "P-1", "property": "relaxed structure and formation energy", "method": {"name": "r²SCAN+U (U = 2.5 eV on Fe and 2.7 eV on Mo)", "program": "dft", "known_error": "On oxides and halides with a U in our tests, it missed measured formation enthalpies by 0.03 eV per atom and volumes by 1% on average. Its competing phases and elements may have used any of our builds. Put on one zero, their energies agreed within 0.13 meV per atom in nine of ten, but about one magnetic run in fifty ended in another state."}, "notes": ["A learned potential took the relaxation's first steps, and DFT finished it. No distortion of lower symmetry was looked for, except any that an order of spins or orbitals brings, so the crystal may be unstable against one.", "The hull is built from a list of measured and predicted phases of these elements, in the same method. Most of those were relaxed by a learned potential and then loosely by DFT, which in a few left the potential's cell as it was.", "The energies of the metals with a U, and of O₂, F₂ and Cl₂, each have a shift that is fitted to measured formation enthalpies.", "A label such as Sr1 counts that element's sites, in the structure's order.", "In our tests on oxides, the gap in r²SCAN with a U missed measured ones by 0.5 eV on average, and was about as often too wide as too narrow.", "r²SCAN+U can choose the wrong magnetic order, or give one to a crystal that really has none.", "With a U, an order of the d orbitals can distort a crystal far more than it really does."], "caution": "Some of these results are doubtful; see the notes after them.", "structure": {"cell": {"a": 9.654, "b": 9.731, "c": 14.725, "alpha": 108.46, "beta": 102.76, "gamma": 100.08}, "sites": [["Sr", "2i", 0.0254, 0.3012, 0.9251], ["Sr", "2i", 0.0754, 0.8999, 0.7756], ["Sr", "2i", 0.1256, 0.4985, 0.6259], ["Sr", "2i", 0.1746, 0.1004, 0.4753], ["Sr", "2i", 0.2241, 0.6988, 0.3238], ["Sr", "2i", 0.2743, 0.3014, 0.1751], ["Sr", "2i", 0.3257, 0.8992, 0.0249], ["Sr", "2i", 0.3755, 0.4998, 0.8754], ["Sr", "2i", 0.4244, 0.1018, 0.7263], ["Sr", "2i", 0.475, 0.6978, 0.5745], ["Mg", "2i", 0.0995, 0.1993, 0.7001], ["Mg", "2i", 0.1998, 0.4002, 0.3998], ["Mg", "2i", 0.2997, 0.5999, 0.0997], ["Mg", "2i", 0.4008, 0.8002, 0.8002], ["Fe", "1a", 0, 0, 0], ["Fe", "1f", 0.5, 0, 0.5], ["Mo", "2i", 0.0505, 0.5991, 0.8495], ["Mo", "2i", 0.15, 0.7993, 0.5504], ["Mo", "2i", 0.2507, 0.0006, 0.2501], ["Mo", "2i", 0.3506, 0.2003, 0.9502], ["Mo", "2i", 0.4497, 0.4006, 0.6503], ["O", "2i", 0.0008, 0.7034, 0.592], ["O", "2i", 0.0054, 0.787, 0.4338], ["O", "2i", 0.0257, 0.7901, 0.9206], ["O", "2i", 0.0738, 0.4059, 0.7773], ["O", "2i", 0.095, 0.4159, 0.2677], ["O", "2i", 0.1011, 0.4978, 0.1088], ["O", "2i", 0.1005, 0.9049, 0.2927], ["O", "2i", 0.1006, 0.9837, 0.1319], ["O", "2i", 0.1272, 0.9924, 0.6223], ["O", "2i", 0.1747, 0.6085, 0.4777], ["O", "2i", 0.1951, 0.6135, 0.9662], ["O", "2i", 0.2009, 0.695, 0.8066], ["O", "2i", 0.2033, 0.104, 0.9933], ["O", "2i", 0.2043, 0.1843, 0.8331], ["O", "2i", 0.2235, 0.1927, 0.321], ["O", "2i", 0.273, 0.8078, 0.1767], ["O", "2i", 0.2983, 0.3043, 0.6916], ["O", "2i", 0.2979, 0.8157, 0.666], ["O", "2i", 0.3006, 0.8969, 0.5059], ["O", "2i", 0.3038, 0.3868, 0.533], ["O", "2i", 0.3256, 0.393, 0.0214], ["O", "2i", 0.3757, 0.0075, 0.8771], ["O", "2i", 0.3972, 0.0165, 0.3647], ["O", "2i", 0.3974, 0.0972, 0.2062], ["O", "2i", 0.3991, 0.5039, 0.3918], ["O", "2i", 0.4052, 0.5852, 0.2326], ["O", "2i", 0.4263, 0.5934, 0.7219], ["O", "2i", 0.4731, 0.2092, 0.5784], ["O", "2i", 0.4968, 0.2155, 0.0666], ["O", "2i", 0.4987, 0.7034, 0.0921]], "relaxed_in": "r²SCAN+U (U = 2.5 eV on Fe and 2.7 eV on Mo)", "before_relaxation": {"source": "a calculated one from the Materials Project", "space_group": "I4/m", "cell": {"a": 12.621, "c": 8.041}, "sites": [["Sr", "4d", 0, 0.5, 0.25], ["Sr", "16i", 0.0999, 0.1998, 0.2512], ["Mg", "8h", 0.2005, 0.3999, 0], ["Fe", "2a", 0, 0, 0], ["Mo", "2b", 0, 0, 0.5], ["Mo", "8h", 0.1, 0.699, 0], ["O", "4e", 0, 0, 0.2511], ["O", "8h", 0.051, 0.3306, 0], ["O", "8h", 0.0687, 0.8529, 0], ["O", "8h", 0.1306, 0.5486, 0], ["O", "8h", 0.2505, 0.7313, 0], ["O", "8h", 0.3476, 0.4688, 0], ["O", "16i", 0.1, 0.6997, 0.2422]]}}, "values": {"formation_energy_eV_per_atom": -2.807, "energy_above_hull_meV_per_atom": 2, "band_gap_eV": 0.77, "density_g_per_cm3": 5.35, "volume_Å3_per_atom": 12.34, "magnetic_order": "ferrimagnetic", "kind_of_order_is_decided_in_this_method": true, "net_moment_μB_per_formula_unit": 0.0, "dimensions_of_bonding": 3, "is_polar": false, "nearest_neighbours_Å": {"Mo–O": 1.89, "Fe–O": 2.04, "Mg–O": 2.05, "Sr–O": 2.59}, "neighbours": {"Sr1, Sr2, Sr3, Sr4, Sr5, Sr6, Sr7, Sr8, Sr9 and Sr10": "12 O at 2.59 to 3.05 Å [SrO₁₂ cuboctahedron]", "Mg1, Mg2, Mg3 and Mg4": "6 O at 2.05 to 2.07 Å [MgO₆ octahedron]", "Fe1 and Fe2": "6 O at 2.04 to 2.10 Å [FeO₆ octahedron]", "Mo1, Mo2, Mo3, Mo4 and Mo5": "6 O at 1.89 to 1.94 Å [MoO₆ octahedron]", "O1, O2, O5, O6, O7, O11, O12, O14, O17, O18, O20, O24, O25, O26, O29 and O30": "1 Mo at 1.90 to 1.92 Å, 1 Mg at 2.05 to 2.07 Å and 4 Sr (2 at 2.59 to 2.62 and 2 at 2.97 to 3.05 Å)", "O3 and O28": "1 Mo at 1.91 Å, 1 Fe at 2.09 to 2.10 Å (Mo–O–Fe 179 to 180°) and 4 Sr at 2.77 to 2.80 Å", "O4, O9, O10, O15, O16, O21, O22 and O27": "1 Mo at 1.91 to 1.93 Å, 1 Mg at 2.06 to 2.07 Å and 4 Sr at 2.76 to 2.81 Å", "O8, O13, O19 and O23": "1 Mo at 1.89 to 1.94 Å, 1 Fe at 2.04 to 2.09 Å (Mo–O–Fe 162°) and 4 Sr (2 at 2.60 to 2.61 and 2 at 3.02 to 3.05 Å)"}, "shortest_distances_of_other_pairs_Å": {"Sr–Mo": 3.4, "Sr–Mg": 3.41, "Sr–Fe": 3.42, "Sr–Sr": 3.92, "Mg–Mo": 3.92, "Fe–Mo": 3.93}, "lowest_mixture_of_other_formulas": [{"formula": "Sr2MgMoO6", "space_group": "I4/m", "share_of_atoms": 0.8, "formation_energy_eV_per_atom": -2.872, "structure_is_from": "the Materials Project"}, {"formula": "Sr2FeMoO6", "space_group": "P2_1/c", "share_of_atoms": 0.2, "formation_energy_eV_per_atom": -2.558, "structure_is_from": "our own calculations"}], "energy_above_that_mixture_meV_per_atom": 2}, "notes_on_the_results": {"notes": ["The crystal's relaxation began in space group I4/m with 50 atoms in the primitive cell, and didn't keep that symmetry.", "Through its 12 O, each Sr shares faces with 6 Sr, 3 to 4 Mg, 0 to 1 Fe and 4 Mo, and corners with 12 Sr. Through its 6 O, each Mg shares faces with 8 Sr, and corners with 6 Mo. Through its 6 O, each Fe shares faces with 8 Sr, and corners with 6 Mo. Through their 6 O, Mo1, Mo2, Mo4 and Mo5 each share faces with 8 Sr, and corners with 5 Mg and 1 Fe. Through its 6 O, Mo3 shares faces with 8 Sr, and corners with 4 Mg and 2 Fe.", "The formation energy is relative to fcc Sr (ferromagnetic in r²SCAN, unlike the real metal; the moments lower that metal by about 8 meV per Sr atom), hcp Mg, Fe's fitted energy, Mo's fitted energy and O₂'s fitted energy.", "No other structure of this formula was found to lie lower.", "Its opposed Fe moments are equal, as in an antiferromagnet, and it counts as ferrimagnetic only because no symmetry relates their sites.", "Occupations of the d shells' natural orbitals, out of 1 for each spin, with U = 2.5 eV on Fe and 2.7 eV on Mo: Fe1, majority 1.00, 0.99 × 3, 0.98 and minority 0.83, 0.15, 0.11, 0.05 × 2; Fe2, majority 1.00, 0.99 × 3, 0.98 and minority 0.83, 0.15, 0.11, 0.05 × 2; Mo3, majority 0.42 × 2, 0.41, 0.38 × 2 and minority 0.42 × 2, 0.38, 0.37 × 2; Mo5, majority 0.42, 0.41 × 2, 0.38, 0.37 and minority 0.42 × 2, 0.38, 0.37 × 2. Other sites are left out.", "The electrons with a U may settle in several states, and this is the lowest that a search found in this cell. The orbitals with a U have less symmetry than the starting structure, and the atoms were free to follow.", "Whether the band gap is direct is left open, since the calculated cell is nearly 10 copies of a smaller one, whose bands it folds together."]}, "run_times": {"relaxation_and_ground_state": ["The learned potential PET-OMat, first guess at the structure, which DFT may not use (50 atoms): 12 s on 4 vCPUs (AMD EPYC).", "r²SCAN+U single point, 8 runs (spin-polarised): from 27 s (50 atoms, 3×3×3 k-mesh) to 4.9 min (100 atoms, 16 k-points, light settings) on 16 vCPUs, summing to 21 min.", "r²SCAN+U single point, 3 runs (50 atoms, spin-polarised): from 85 s (3×3×3 k-mesh) to 3.1 min (32 k-points, light settings) on 4 vCPUs (Intel Xeon), summing to 7.5 min.", "r²SCAN+U single point, 2 runs (100 atoms, spin-polarised): 70 s (40 k-points) and 3.3 min (16 k-points, light settings) on one H100 GPU.", "r²SCAN+U single point (100 atoms, 16 k-points, spin-polarised, light settings): 16 min on 32 vCPUs (AMD EPYC).", "r²SCAN+U search for the lowest filling of the orbitals (50 atoms, 2×2×2 k-mesh, spin-polarised, light settings): 37 s on one H100 GPU.", "r²SCAN+U search for the lowest filling of the orbitals (50 atoms, 8 k-points, spin-polarised, light settings): 36 min on 16 vCPUs (Intel Xeon).", "r²SCAN+U search for the lowest filling of the orbitals (100 atoms, 4 k-points, spin-polarised, light settings): 8.7 min on 4 vCPUs (AMD EPYC 9R45).", "r²SCAN+U relaxation, 3 runs (spin-polarised): from 8.6 min (50 atoms, 81 k-points, 10 steps) to 49 min (100 atoms, 16 k-points, 11 steps) on 16 vCPUs, summing to 73 min.", "r²SCAN+U relaxation, 4 runs (spin-polarised): from 6.0 min (100 atoms, 18 k-points, 15 steps) to 85 min (100 atoms, 50 k-points, 35 steps) on one H100 GPU, summing to 1.8 h.", "r²SCAN+U relaxation (100 atoms, 40 k-points, spin-polarised, 2 steps): 13 min on 32 vCPUs (AMD EPYC).", "r²SCAN+U single point, 8 runs (50 atoms): from 28 s (32 k-points, light settings) to 5.8 min (24 k-points, spin-polarised, light settings) on 4 vCPUs, summing to 18 min.", "r²SCAN+U single point, 11 runs (spin-polarised): from 32 s (50 atoms, 36 k-points, light settings) to 5.0 min (100 atoms, 18 k-points, light settings) on 16 vCPUs, summing to 24 min.", "r²SCAN+U single point, 9 runs (spin-polarised): from 4 s (50 atoms, 36 k-points, light settings) to 9 s (100 atoms, 40 k-points) on one H100 GPU, summing to 50 s.", "r²SCAN+U relaxation (50 atoms, 3×3×3 k-mesh, spin-polarised, 6 steps): 6 s on one H100 GPU.", "r²SCAN+U relaxation, 2 runs (spin-polarised): 3.2 min (50 atoms, 36 k-points, 10 steps) and 43 min (100 atoms, 18 k-points, 20 steps) on 16 vCPUs (Intel Xeon).", "r²SCAN+U single point, with its SCF unconverged (50 atoms, 32 k-points, spin-polarised, light settings): 6.6 min on 4 vCPUs (AMD EPYC 9R45).", "r²SCAN+U relaxation, with its SCF unconverged (50 atoms, 32 k-points, spin-polarised): 6.7 min on 16 vCPUs (Intel Xeon).", "r²SCAN+U relaxation, with its SCF unconverged, 2 runs (100 atoms, spin-polarised): 32 min (50 k-points, 4 steps) and 48 min (40 k-points, 2 steps) on 32 vCPUs (AMD EPYC).", "r²SCAN+U single point with band energies, 3 runs (100 atoms, 40 k-points, spin-polarised): from 3.3 min (bands at 15 k-points) to 10 min (bands at 108 k-points) on 16 vCPUs, summing to 23 min.", "Together these used 122 vCPU-hours and 1.9 h of an H100."]}}